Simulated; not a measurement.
{"formula": "RhIn5", "space_group": "Pmma", "property": "electric field gradients and quadrupole couplings", "method": {"name": "r²SCAN", "program": "dft", "known_error": "In our tests on 74 crystals, 83 quadrupole couplings of various elements lay typically 10% from the measured ones, and within 25% four times in five, though small ones can be far off."}, "notes": ["The gradients are for atoms at rest. Vzz is the tensor's principal value of largest size. A coupling is the size of eQVzz/h, for the isotope's tabulated quadrupole moment Q (Stone, IAEA, INDC(NDS)-0833, 2021). A site's number counts its element's sites in the structure's order.", "Spin–orbit coupling is left out, which can move the gradients at and beside In. In our tests it moved some heavy elements' by next to nothing, and Bi's in Bi₂Se₃ by over half."], "caution": "Some of these results are doubtful; see the notes after them.", "values": {"sites": {"Rh": {"Vzz_1e21_V_per_m2": -2.34, "asymmetry": 0.49}, "In1": {"Vzz_1e21_V_per_m2": -24.0, "asymmetry": 0.37, "Vzz_axis": "towards a neighbouring Rh", "isotope": "115In", "quadrupole_coupling_size_MHz": 448, "highest_NQR_line_MHz": 73.7}, "In2": {"Vzz_1e21_V_per_m2": -19.6, "asymmetry": 0.23, "Vzz_axis": "along c (towards a neighbouring Rh)", "isotope": "115In", "quadrupole_coupling_size_MHz": 366, "highest_NQR_line_MHz": 60.7}, "In3": {"Vzz_1e21_V_per_m2": 2.63, "asymmetry": 0.26, "Vzz_axis": "along c", "isotope": "115In", "quadrupole_coupling_size_MHz": 49.1, "highest_NQR_line_MHz": 8.14}, "In4": {"Vzz_1e21_V_per_m2": 7.05, "asymmetry": 0.31, "Vzz_axis": "at 76° to its shortest bond (to Rh)", "isotope": "115In", "quadrupole_coupling_size_MHz": 132, "highest_NQR_line_MHz": 21.8}}}, "structure": {"cell": {"a": 8.877, "b": 4.16, "c": 7.367}, "sites": [["Rh", "2e", 0.25, 0, 0.1989], ["In", "2a", 0, 0, 0], ["In", "2e", 0.25, 0, 0.5699], ["In", "2f", 0.25, 0.5, 0.9117], ["In", "4j", 0.0594, 0.5, 0.3128]], "relaxed_in": "r²SCAN", "starting_structure": "a calculated one from the Alexandria database"}, "ground_state": {"method": "r²SCAN", "program": "dft", "energy_above_hull_meV_per_atom": 15, "magnetic_order": "none"}, "notes_on_the_results": {"notes": ["At In3, a coarser mesh of k-points changes the gradient by 7%.", "By Löwdin's projections, In1's p orbital along the axis of Vzz holds 0.80 electrons, and the two across it 0.57 each on average; In2's p orbital along the axis of Vzz holds 0.66 electrons, and the two across it 0.44 each on average; In4's p orbital along the axis of Vzz holds 0.61 electrons, and the two across it 0.67 each on average. These counts move charge from anions to cations, so they compare only between sites with like neighbours, and to about 0.03 electron. In our tests such counts followed large changes of a gradient, but not always those of about 10%.", "At Rh, a coarser mesh of k-points may change the gradient by up to a quarter, or by 0.04 × 10²¹ V/m² where it is small.", "The remaining notes are on the crystal's structure and ground state.", "Another structure of this formula, one built by analogy with a form of RhGa₅, in space group I4/mcm, lies 8 meV per atom below the crystal."]}, "run_times": {"this_property": ["r²SCAN single point with electric field gradients (12 atoms, 660 k-points): 14 s on 16 vCPUs (AMD EPYC).", "r²SCAN single point with electric field gradients (12 atoms, 320 k-points): 31 s on 4 vCPUs (AMD EPYC).", "r²SCAN single point (12 atoms, 320 k-points): 47 s on 4 vCPUs (AMD EPYC).", "Together these used 8.9 vCPU-minutes."]}}